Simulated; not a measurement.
{"subject": "A step of wet etching: the Si–C bond of SiF₃–CH₃, attacked in water by OH⁻ with N(CH₃)₄⁺, with 3 further water molecules", "context": "The cluster is a free molecule that stands for one site of a low-k organosilicate, with no lattice to hold it. The etchant is met in concentrated TMAH. Clusters and etchants are crossed systematically, so this needn't be a workable etch, and one step's rate isn't a film's etch rate.", "cluster_smiles": "F[Si:1](F)(F)[CH3:2]", "etchant_smiles": "[OH-:3].C[N+](C)(C)C", "numbered_atoms": "1 is the centre, 2 leaves it, and 3 or an atom like it attacks. Protons on N, O, S and halogens are free to move, so the names are of the starting forms.", "total_charge": 0, "method": {"search": "A learned potential (OrbMol-v2), with a correction for the solvent that we fitted to DFT, searched at random for the complexes, intermediates and saddles, with protons passing directly or by way of the other molecules. It kept only paths on which the named etchant breaks the named bond, though a water may bind the centre too, and which leave the cluster's other bonds whole. So an attack by another of the molecules, on another bond or on a capping group may be faster. Most of that search ran on a quicker network that we taught to copy the potential, which then refined the lowest. All structures are closed shells, so no path by way of radicals, or of the solid's own electrons and holes, was searched.", "structures_and_vibrations": "B3LYP-D4 in PySCF, in a C-PCM continuum of water with SMD's radii (but at least 2 Å for metals), then converged the lowest candidates, followed each saddle downhill to both its ends by relaxations in short steps, and gave the vibrations, by differences of its forces. Its basis is def2-SVP on H to F, and def2-TZVP on heavier atoms without the main groups' f functions, with diffuse functions on N, chalcogens and halogens. Every structure, vibration and energy here is from DFT or beyond. ", "energies": "Final energies are single points by PySCF, in the def2-TZVPD basis with density fitting, in SMD's continuum of water at 25 °C, with SMD18's radii for Br and I and at least 2 Å for each metal. Elements past Kr have def2's scalar-relativistic core potentials, and there is no other relativity, no spin–orbit coupling and no counterpoise correction. The second continuum is C-PCM, with 1.2 times the van der Waals radii (1.32 Å for H, and at least 2.4 Å for metals) and no surface tensions. The values in a vacuum are on the same structures. There most ions with two or more negative charges don't bind their last electrons, which only the basis holds in. CCSD(T) is a composite estimate of its basis limit in a vacuum, with ωB97M-V's solvation energy added: Hartree–Fock in quadruple zeta, MP2's correlation extrapolated from triple and quadruple zeta (both by PySCF), and Psi4's DLPNO-CCSD(T) less its local MP2 in triple zeta, with its normal cut-offs, but for a tight one on pairs and looser ones on triples. The bases are jun-cc-pV(n+d)Z for H, B to F and Al to Cl, cc-pwCVnZ for the d block, and aug-cc-pwCVnZ less its highest diffuse shell for the heavier p block, with core potentials from Cu on. The d block's outer cores and the heavier p block's d shells are correlated, and other cores are frozen. On 14 small reactions of ours, the local approximation was 0.014 eV (0.6% of their mean size) from canonical CCSD(T) on average, and at most 0.04 eV (3%), and bound every complex a little too weakly. ωB97M-V was repeated in def2-QZVPPD, as a check of the basis. Psi4 repeated ωB97M-V as a second code, with PCMSolver's IEF-PCM on the same spheres, in the median of five tilings. It began from PySCF's orbitals in a small basis, and took from PySCF SMD's surface tensions and any core potentials' integrals.", "charges_and_bond_orders": "Charges, Wiberg's bond orders (both in intrinsic atomic orbitals) and frontier levels are ωB97M-V's in SMD. Atoms are numbered by their lines in that point's own structure, and angles are in degrees.", "free_energies": "A free energy adds to each method's energy the zero-point and thermal terms of a rigid rotor and harmonic oscillator, with Grimme's free-rotor entropy for soft modes, at 1 mol/L. Each state is the lowest arrangement that was found for it, with no symmetry number or entropy of conformers, so values are for one bond. Changes of conformer and of hydrogen bonds, the moves of protons away from an intermediate's centre or within the reactants' and products' complexes, and a metal's uptake of water are all taken to be fast.", "barriers_and_rates": "The barrier is the largest rise in free energy along the path, from the separate reactants, their complex, or any intermediate that is reached before that rise's top. B3LYP-D4, with estimated thermal terms, judges which minima off the path are so reached. But where such a minimum seemed deep enough to raise the barrier, and its way in lay within about 30 kJ/mol of that top, ωB97M-V at 25 °C settles it for all methods. Every method's barrier is along the path that is lowest by ωB97M-V, which needn't be its own lowest. Rates are Eyring's, with no tunnelling or recrossing. The continuum is that of pure water at 25 °C at every temperature, which is a rough stand-in for a hot or concentrated bath, and its own entropy is counted in the energy. Bringing molecules together costs a gas's entropy here, so a barrier from the separate reactants probably grows too fast with temperature, by roughly 15 kJ/mol in 100 K, and these rates give no reliable activation energy."}, "known_errors": "These calculations missed their check against measurements, in every method. On 31 measured rates of molecules in water, ωB97M-V's barriers are 13 kJ/mol (17%) off on average, which is over a hundredfold in rate. It orders 49 of 53 clearly different pairs of molecules' rates rightly, but its differences are about as far off as the measured ones are large. Against 19 etch rates of Si, Ge and their compounds, each taken as one site's barrier, it's 27 kJ/mol (30%) off, and orders only 16 of 21 clear pairs rightly, so it doesn't predict selectivities. Its 22 activation energies are 30 kJ/mol (51%) too low on average. No molecule tested an oxidation, fluoride's attack on Si, or any bond of Si or Ge but Si–O, and nothing tested HfO₂, ZrO₂, a low-k film or any III–V compound but AlN. Water's own path also runs in such a bath, so a barrier above water's doesn't mean that this etchant slows the step. In our own tests, three new searches in place of the one, with an earlier and less thorough way of following them up, moved 102 barriers by 4 kJ/mol (6%) on average, 13 of them by over 10, and by at most 26. Converging and vibrating the structures again in a triple-zeta basis on every atom moved 21 smaller cases' barriers by 1.2 kJ/mol (1.4%) on average, and by at most 4. The forces leave out the grid's response. Adding it, on a finer grid, moved 34 structures' free energies by 0.3 kJ/mol on average (0.4% of a typical barrier), and by at most 3.", "separate_reactants": {"about": "The zero of every level is the cluster alone at 1 mol/L, and the etchant together with its waters at 1 mol/L, each in the continuum. That leaves out the coming together of C₄H₁₂N⁺ and OH⁻ from a dilute bath, whose free energy is +6 kJ/mol by ωB97M-V at 1 mol/L, from three waters round each.", "cluster": {"centre": "Si2", "centre's_charge": 2.04, "centre's_neighbours": [{"atoms": "Si2–C1", "group": "CH₃, which leaves", "length_ang": 1.815, "bond_order": 0.85, "charge": -0.97}, {"atoms": "Si2–F3", "group": "F", "length_ang": 1.599, "bond_order": 0.65, "charge": -0.57, "hydrogen_bonds_accepted": 0, "angle_from_the_leaving_atom": 113}, {"atoms": "Si2–F4", "group": "F", "length_ang": 1.599, "bond_order": 0.65, "charge": -0.57, "hydrogen_bonds_accepted": 0, "angle_from_the_leaving_atom": 113}, {"atoms": "Si2–F5", "group": "F", "length_ang": 1.599, "bond_order": 0.65, "charge": -0.57, "hydrogen_bonds_accepted": 0, "angle_from_the_leaving_atom": 113}], "highest_filled_eV": -12.514, "lowest_empty_eV": 0.85}, "etchant_with_its_waters": {"molecules": "C₄H₁₂N⁺ + OH⁻ + 3 H₂O", "highest_filled_eV": -9.823}}, "mechanism": "associative: the centre takes a new group, and the bond breaks afterwards", "lowest_path_found": [{"point": "the reactants' complex", "molecules": "SiCH₃F₃ + C₄H₁₂N⁺ + OH⁻ + 3 H₂O", "free_energy_at_25_C_kJ_per_mol": {"ωB97M-V": 33.1, "PBE0-D3(BJ)": 35.0, "r²SCAN-D4": 32.1, "LC-ωPBE-D3(BJ)": 35.8, "ωB97M-V in C-PCM": 38.5}, "energy_without_thermal_terms_by_ωB97M-V_kJ_per_mol": -18.6, "centre": "Si2", "centre's_charge": 2.01, "centre's_neighbours": [{"atoms": "Si2–C5", "group": "CH₃, which leaves", "length_ang": 1.815, "bond_order": 0.85, "charge": -0.96}, {"atoms": "Si2–F1", "group": "F", "length_ang": 1.601, "bond_order": 0.65, "charge": -0.56, "hydrogen_bonds_accepted": 0, "angle_from_the_leaving_atom": 114}, {"atoms": "Si2–F3", "group": "F", "length_ang": 1.603, "bond_order": 0.65, "charge": -0.57, "hydrogen_bonds_accepted": 0, "angle_from_the_leaving_atom": 112}, {"atoms": "Si2–F4", "group": "F", "length_ang": 1.595, "bond_order": 0.66, "charge": -0.57, "hydrogen_bonds_accepted": 0, "angle_from_the_leaving_atom": 115}]}, {"point": "saddle 1", "what": "Between the two ends of its descents, Si2–O6 forms and H35 moves from O6 to O14.", "unstable_mode_per_cm": "35i", "that_mode_mostly_changes": ["Si2–O6"], "free_energy_at_25_C_kJ_per_mol": {"ωB97M-V": 38.0, "PBE0-D3(BJ)": 41.9, "r²SCAN-D4": 37.7, "LC-ωPBE-D3(BJ)": 43.1, "ωB97M-V in C-PCM": 39.6}, "energy_without_thermal_terms_by_ωB97M-V_kJ_per_mol": -17.0, "centre": "Si2", "centre's_charge": 2.0, "centre's_neighbours": [{"atoms": "Si2–C5", "group": "CH₃, which leaves", "length_ang": 1.819, "bond_order": 0.85, "charge": -0.95}, {"atoms": "Si2–F1", "group": "F", "length_ang": 1.603, "bond_order": 0.65, "charge": -0.56, "hydrogen_bonds_accepted": 0, "angle_from_the_leaving_atom": 116}, {"atoms": "Si2–F3", "group": "F", "length_ang": 1.613, "bond_order": 0.63, "charge": -0.59, "hydrogen_bonds_accepted": 0, "angle_from_the_leaving_atom": 108}, {"atoms": "Si2–F4", "group": "F", "length_ang": 1.597, "bond_order": 0.65, "charge": -0.56, "hydrogen_bonds_accepted": 0, "angle_from_the_leaving_atom": 118}, {"atoms": "Si2–O6", "group": "OH₂", "length_ang": 2.909, "bond_order": 0.07, "charge": -0.85, "hydrogen_bonds_accepted": 0, "angle_from_the_leaving_atom": 81}]}, {"point": "intermediate 1", "what": "an adduct", "molecules": "SiCH₄OF₃⁻ + C₄H₁₂N⁺ + 3 H₂O", "free_energy_at_25_C_kJ_per_mol": {"ωB97M-V": -54.7, "PBE0-D3(BJ)": -44.9, "r²SCAN-D4": -46.3, "LC-ωPBE-D3(BJ)": -51.3, "ωB97M-V in C-PCM": -62.6}, "energy_without_thermal_terms_by_ωB97M-V_kJ_per_mol": -121.3, "centre": "Si2", "centre's_charge": 1.91, "centre's_neighbours": [{"atoms": "Si2–C5", "group": "CH₃, which leaves", "length_ang": 1.867, "bond_order": 0.77, "charge": -0.94}, {"atoms": "Si2–F1", "group": "F", "length_ang": 1.749, "bond_order": 0.45, "charge": -0.63, "hydrogen_bonds_accepted": 1, "angle_from_the_leaving_atom": 94}, {"atoms": "Si2–F3", "group": "F", "length_ang": 1.734, "bond_order": 0.48, "charge": -0.67, "hydrogen_bonds_accepted": 0, "angle_from_the_leaving_atom": 93}, {"atoms": "Si2–F4", "group": "F", "length_ang": 1.654, "bond_order": 0.59, "charge": -0.61, "hydrogen_bonds_accepted": 0, "angle_from_the_leaving_atom": 118}, {"atoms": "Si2–O13", "group": "OH", "length_ang": 1.686, "bond_order": 0.68, "charge": -0.87, "hydrogen_bonds_accepted": 1, "angle_from_the_leaving_atom": 124}]}, {"point": "saddle 2", "what": "Between the two ends of its descents, Si2–O6 forms, Si2–C5 breaks and H18 moves from O6 to C5.", "unstable_mode_per_cm": "1467i", "that_mode_mostly_changes": ["C5–H18", "O6–H18"], "free_energy_at_25_C_kJ_per_mol": {"ωB97M-V": 91.1, "PBE0-D3(BJ)": 97.7, "r²SCAN-D4": 84.7, "LC-ωPBE-D3(BJ)": 95.2, "ωB97M-V in C-PCM": 85.6}, "energy_without_thermal_terms_by_ωB97M-V_kJ_per_mol": 23.0, "centre": "Si2", "centre's_charge": 1.93, "centre's_neighbours": [{"atoms": "Si2–C5", "group": "CH₃, which leaves", "length_ang": 2.17, "bond_order": 0.37, "charge": -0.91}, {"atoms": "Si2–F1", "group": "F", "length_ang": 1.693, "bond_order": 0.51, "charge": -0.65, "hydrogen_bonds_accepted": 0, "angle_from_the_leaving_atom": 89}, {"atoms": "Si2–F3", "group": "F", "length_ang": 1.699, "bond_order": 0.52, "charge": -0.61, "hydrogen_bonds_accepted": 1, "angle_from_the_leaving_atom": 170}, {"atoms": "Si2–F4", "group": "F", "length_ang": 1.689, "bond_order": 0.51, "charge": -0.64, "hydrogen_bonds_accepted": 0, "angle_from_the_leaving_atom": 89}, {"atoms": "Si2–O6", "group": "OH₂", "length_ang": 1.891, "bond_order": 0.41, "charge": -0.81, "hydrogen_bonds_accepted": 0, "angle_from_the_leaving_atom": 78}, {"atoms": "Si2–O13", "group": "OH", "length_ang": 1.715, "bond_order": 0.62, "charge": -0.89, "hydrogen_bonds_accepted": 1, "angle_from_the_leaving_atom": 92}], "other_changing_bonds": [{"atoms": "C5–H18", "length_ang": 1.42, "bond_order": 0.35}, {"atoms": "O6–H18", "length_ang": 1.215, "bond_order": 0.4}]}, {"point": "the products' complex", "molecules": "SiH₂O₂F₃⁻ + C₄H₁₂N⁺ + CH₄ + 2 H₂O", "free_energy_at_25_C_kJ_per_mol": {"ωB97M-V": -155.0, "PBE0-D3(BJ)": -139.3, "r²SCAN-D4": -149.9, "LC-ωPBE-D3(BJ)": -147.8, "ωB97M-V in C-PCM": -161.7}, "energy_without_thermal_terms_by_ωB97M-V_kJ_per_mol": -218.9, "centre": "Si2", "centre's_charge": 1.99, "centre's_neighbours": [{"atoms": "Si2–C5", "group": "CH₄, which leaves", "length_ang": 4.184, "bond_order": 0, "charge": -0.67}, {"atoms": "Si2–F1", "group": "F", "length_ang": 1.643, "bond_order": 0.58, "charge": -0.6, "hydrogen_bonds_accepted": 0}, {"atoms": "Si2–F3", "group": "F", "length_ang": 1.706, "bond_order": 0.48, "charge": -0.62, "hydrogen_bonds_accepted": 1}, {"atoms": "Si2–F4", "group": "F", "length_ang": 1.715, "bond_order": 0.5, "charge": -0.66, "hydrogen_bonds_accepted": 0}, {"atoms": "Si2–O6", "group": "OH", "length_ang": 1.674, "bond_order": 0.68, "charge": -0.88, "hydrogen_bonds_accepted": 1}, {"atoms": "Si2–O13", "group": "OH", "length_ang": 1.666, "bond_order": 0.72, "charge": -0.92, "hydrogen_bonds_accepted": 0}], "imaginary_modes_counted_as_real_per_cm": ["10i"]}], "barrier": {"at_25_C_kJ_per_mol": {"ωB97M-V": 145.8, "PBE0-D3(BJ)": 142.6, "r²SCAN-D4": 131.0, "LC-ωPBE-D3(BJ)": 146.5, "ωB97M-V in C-PCM": 148.2}, "range_over_the_methods_kJ_per_mol": 17.2, "that_range_as_percent_of_ωB97M-V's_barrier": 12, "by_ωB97M-V_it_runs": "from intermediate 1 to saddle 2", "its_parts_by_ωB97M-V_kJ_per_mol": {"energy_in_a_vacuum": 179.4, "the_continuum": -35.1, "zero_point_energy": -6.8, "thermal_enthalpy": -5.9, "minus_T_times_entropy": 14.3}, "the_same_rise_by_the_structures'_B3LYP-D4_kJ_per_mol": 165.3, "the_same_rise_in_repeats_kJ_per_mol": {"ωB97M-V/def2-QZVPPD": 148.5, "ωB97M-V by Psi4": 145.2}}, "rates": [{"celsius": 25, "barrier_by_ωB97M-V_kJ_per_mol": 145.8, "log10_of_the_rate_per_second_with_1_mol_per_L_of_etchant_with_its_parts_together": {"ωB97M-V": -12.8, "PBE0-D3(BJ)": -12.2, "r²SCAN-D4": -10.2, "LC-ωPBE-D3(BJ)": -12.9, "ωB97M-V in C-PCM": -13.2}}, {"celsius": 80, "barrier_by_ωB97M-V_kJ_per_mol": 147.7, "log10_of_the_rate_per_second_with_1_mol_per_L_of_etchant_with_its_parts_together": {"ωB97M-V": -9.0, "PBE0-D3(BJ)": -8.5, "r²SCAN-D4": -6.8, "LC-ωPBE-D3(BJ)": -9.1, "ωB97M-V in C-PCM": -9.3}}], "net_reaction": {"about": "That bond's reaction with the neutral reagent, between separate molecules in the continuum with no explicit water, each at 1 mol/L but for water, which is pure. Against eight measured equilibria, ωB97M-V's net reactions are 28 kJ/mol (109%) too favourable for the four in which HF replaces a borate's OH, and 6 (47%) off on average for the rest.", "smiles": "C[Si](F)(F)F + O >> C + O[Si](F)(F)F", "free_energy_at_25_C_kJ_per_mol": {"ωB97M-V": -81.3, "PBE0-D3(BJ)": -76.2, "r²SCAN-D4": -86.6, "LC-ωPBE-D3(BJ)": -76.2, "CCSD(T)": -84.9, "ωB97M-V in C-PCM": -90.8}, "energy_without_thermal_terms_by_ωB97M-V_kJ_per_mol": -70.7}, "starts_in_the_search": 7676, "series": ["Si–CH₃, with OH or F on the centre, in which what changes is the number of F groups on the centre", "SiF₃ bound to an organic group, in which what changes is the group that leaves", "SiF₃ bound to a bridging C, in which what changes is the group that leaves", "SiF₃–CH₃ with each etchant"], "structures_ang": {"the separate cluster": ["C -0.373 -0.771 -0.523", "Si 0.302 0.623 0.422", "F 0.434 0.323 1.987", "F 1.766 1.061 -0.048", "F -0.587 1.948 0.321", "H 0.281 -1.651 -0.417", "H -0.444 -0.506 -1.590", "H -1.378 -1.027 -0.152"], "the reactants' complex": ["F 0.250 -3.832 0.655", "Si 1.170 -2.617 0.163", "F 2.638 -3.006 0.675", "F 0.758 -1.360 1.055", "C 1.138 -2.334 -1.629", "O -2.136 -1.939 -0.323", "C 1.757 1.552 -0.330", "N 0.523 2.137 -0.950", "C -0.593 1.137 -0.897", "C 0.123 3.370 -0.195", "C 0.806 2.494 -2.378", "O -1.292 -3.217 3.312", "O -0.779 0.812 2.894", "O -2.354 -1.129 2.148", "H 1.480 -3.241 -2.152", "H 1.814 -1.503 -1.884", "H 0.122 -2.085 -1.963", "H -2.227 -2.901 -0.282", "H 2.559 2.296 -0.385", "H 2.032 0.650 -0.889", "H 1.538 1.301 0.713", "H -0.784 0.882 0.150", "H -0.288 0.247 -1.457", "H -1.483 1.587 -1.351", "H -0.084 3.089 0.844", "H 0.949 4.089 -0.241", "H -0.775 3.788 -0.665", "H 1.621 3.227 -2.399", "H 1.097 1.582 -2.912", "H -0.103 2.920 -2.817", "H -1.724 -2.412 2.868", "H -0.844 -3.681 2.589", "H 0.026 0.654 2.381", "H -1.411 0.069 2.604", "H -2.248 -1.629 0.640", "H -3.275 -0.996 2.409"], "saddle 1": ["F 0.347 -3.819 0.770", "Si 1.100 -2.529 0.187", "F 2.624 -2.798 0.641", "F 0.704 -1.269 1.084", "C 1.072 -2.322 -1.620", "O -1.743 -2.024 -0.169", "C 1.726 1.596 -0.332", "N 0.515 2.186 -0.990", "C -0.596 1.179 -0.998", "C 0.078 3.403 -0.230", "C 0.851 2.569 -2.400", "O -1.224 -3.375 3.420", "O -0.939 0.782 2.803", "O -2.372 -1.332 2.262", "H 0.052 -2.210 -2.005", "H 1.549 -3.198 -2.087", "H 1.659 -1.428 -1.885", "H -2.153 -2.885 -0.332", "H 2.526 2.346 -0.343", "H 2.029 0.706 -0.895", "H 1.467 1.327 0.697", "H -0.825 0.904 0.036", "H -0.264 0.301 -1.562", "H -1.471 1.633 -1.478", "H -0.167 3.103 0.795", "H 0.901 4.128 -0.231", "H -0.804 3.825 -0.727", "H 1.660 3.309 -2.377", "H 1.171 1.668 -2.936", "H -0.045 2.994 -2.868", "H -1.697 -2.587 2.985", "H -0.706 -3.768 2.703", "H -0.139 0.631 2.279", "H -1.524 -0.026 2.600", "H -2.041 -1.768 0.770", "H -3.321 -1.249 2.434"], "intermediate 1": ["F -0.139 2.113 -2.022", "Si -1.748 1.883 -1.375", "F -3.393 1.590 -0.913", "F -2.306 2.807 -2.627", "C -1.355 2.727 0.244", "O 2.369 1.997 -1.018", "C 0.735 -1.880 2.853", "N 0.123 -1.332 1.599", "C -1.306 -0.961 1.863", "C 0.883 -0.117 1.161", "C 0.179 -2.371 0.519", "O 0.340 -1.184 -3.012", "O -1.530 0.233 -1.648", "O 2.858 -0.633 -1.922", "H -1.931 3.666 0.309", "H -1.677 2.099 1.089", "H -0.291 2.967 0.370", "H 2.872 2.674 -1.494", "H 1.777 -2.150 2.641", "H 0.166 -2.764 3.162", "H 0.692 -1.106 3.628", "H -1.737 -0.561 0.939", "H -1.327 -0.201 2.653", "H -1.846 -1.861 2.181", "H 0.813 0.642 1.948", "H 1.927 -0.402 0.990", "H 0.436 0.253 0.234", "H 1.230 -2.622 0.333", "H -0.374 -3.255 0.857", "H -0.278 -1.955 -0.386", "H -0.333 -0.636 -2.537", "H 1.449 2.084 -1.353", "H -2.308 -0.300 -1.430", "H 1.978 -0.842 -2.311", "H 2.757 0.287 -1.595", "H 0.298 -0.889 -3.933"], "saddle 2": ["F 1.486 -3.242 -2.327", "Si 0.614 -2.355 -1.179", "F 0.979 -3.507 0.015", "F -0.379 -1.528 -0.091", "C -0.141 -1.103 -2.783", "O -0.902 -3.335 -1.743", "C -0.704 1.110 1.918", "N -0.870 1.993 0.717", "C -1.193 3.388 1.161", "C 0.402 2.002 -0.077", "C -1.987 1.468 -0.136", "O 1.361 -2.648 2.654", "O 1.912 -1.279 -0.868", "O 2.634 -0.394 1.581", "H -0.248 -0.149 -2.253", "H 0.727 -1.073 -3.455", "H -1.027 -1.171 -3.448", "H -0.776 -2.307 -2.378", "H 0.122 1.502 2.524", "H -0.480 0.096 1.571", "H -1.639 1.125 2.491", "H -0.368 3.754 1.784", "H -2.125 3.363 1.737", "H -1.309 4.018 0.272", "H 1.206 2.388 0.562", "H 0.623 0.978 -0.392", "H 0.262 2.651 -0.950", "H -1.731 0.449 -0.446", "H -2.908 1.471 0.459", "H -2.093 2.122 -1.009", "H 1.816 -1.810 2.415", "H -1.655 -3.236 -1.136", "H 2.703 -1.483 -1.386", "H 2.351 -0.671 0.670", "H 2.182 0.448 1.741", "H 1.155 -3.035 1.781"], "the products' complex": ["F 0.310 2.743 -0.213", "Si 0.570 2.415 1.376", "F 1.954 1.518 0.938", "F -0.834 3.316 1.775", "C -3.228 1.478 -0.108", "O -0.105 1.021 2.011", "C -0.962 -1.383 -0.512", "N 0.112 -1.293 -1.554", "C 0.000 -2.457 -2.490", "C 1.457 -1.310 -0.891", "C -0.048 -0.015 -2.322", "O 3.367 -0.427 2.347", "O 1.546 3.448 2.246", "O 0.782 -1.485 2.696", "H -3.977 0.793 -0.532", "H -2.371 1.553 -0.791", "H -3.676 2.473 0.031", "H -2.884 1.093 0.862", "H -0.837 -2.326 0.034", "H -0.857 -0.532 0.169", "H -1.936 -1.356 -1.013", "H 0.127 -3.381 -1.913", "H 0.786 -2.370 -3.249", "H -0.990 -2.433 -2.960", "H 1.535 -0.438 -0.235", "H 1.546 -2.236 -0.310", "H 2.227 -1.273 -1.670", "H 0.743 0.036 -3.079", "H 0.035 0.824 -1.623", "H -1.035 -0.018 -2.800", "H 3.014 0.335 1.849", "H -1.005 1.145 2.347", "H 1.062 4.168 2.676", "H 0.580 -2.082 1.960", "H 0.441 -0.604 2.407", "H 2.551 -0.939 2.539"]}, "run_times": ["search by a learned potential (OrbMol-v2) plus a model of solvation (36 atoms): 1,018 s on 32 vCPUs (AMD EPYC).", "convergence of saddles, with the descents to their ends, by B3LYP-D4 in C-PCM water, in PySCF, 2 runs (36 atoms): 1,217 to 1,234 s each on 16 vCPUs (AMD EPYC, Intel Xeon).", "relaxation of the lowest candidates by B3LYP-D4 in C-PCM water, in PySCF, 3 runs (36 atoms): 717 to 880 s each on 16 vCPUs (AMD EPYC).", "vibrations by B3LYP-D4 in C-PCM water, in PySCF, 5 runs (36 atoms): 896 to 1,293 s each on 32 vCPUs (AMD EPYC, Intel Xeon).", "search by a learned potential (OrbMol-v2) plus a model of solvation, 4 runs (3 to 8 atoms): 10 to 93 s each on 4 vCPUs (AMD EPYC).", "relaxation of the lowest candidates by B3LYP-D4 in C-PCM water, in PySCF, 4 runs (3 to 8 atoms): 16 to 19 s each on 4 vCPUs (AMD EPYC).", "vibrations by B3LYP-D4 in C-PCM water, in PySCF, 4 runs (3 to 8 atoms): 7 to 71 s each on 4 vCPUs (AMD EPYC).", "search by a learned potential (OrbMol-v2) plus a model of solvation (28 atoms): 2,044 s on 16 vCPUs (AMD EPYC).", "relaxation of the lowest candidates by B3LYP-D4 in C-PCM water, in PySCF (28 atoms): 419 s on 8 vCPUs (AMD EPYC).", "vibrations by B3LYP-D4 in C-PCM water, in PySCF (28 atoms): 659 s on 16 vCPUs (AMD EPYC).", "def2-TZVPD single points in PySCF, in four functionals in SMD water, and in ωB97M-V also in C-PCM and a vacuum, 5 runs (36 atoms): 914 to 1,032 s each on 8 vCPUs (AMD EPYC, Intel Xeon).", "ωB97M-V/def2-QZVPPD single point in SMD water, in PySCF, 5 runs (36 atoms): 321 to 451 s each on 32 vCPUs (AMD EPYC, Intel Xeon).", "def2-TZVPD single points in PySCF, in four functionals in SMD water, and in ωB97M-V also in C-PCM and a vacuum, 5 runs (3 to 28 atoms): 18 to 758 s each on 4 vCPUs (AMD EPYC).", "ωB97M-V/def2-QZVPPD single point in SMD water, in PySCF (8 atoms): 36 s on 4 vCPUs (AMD EPYC).", "ωB97M-V/def2-QZVPPD single point in SMD water, in PySCF (28 atoms): 291 s on 16 vCPUs (AMD EPYC)."]}